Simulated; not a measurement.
{"formula": "Mn4Ni5Si3", "space_group": "Amm2", "property": "plasma frequency and Fermi velocity", "method": {"name": "r²SCAN", "program": "The DFT code and BoltzTraP2 26.3.1", "known_error": "In our tests on 28 metals, its plasma frequencies missed the measured ones by 13% in the median and were mostly too high, most of all in the magnets Fe and FeSn, at 1.7 and 2.6 times the measured."}, "notes": ["BoltzTraP2 interpolated the bands from 1470 irreducible k-points. The sums over the Fermi surface are at 300 K, without spin–orbit coupling, averaged over magnetic domains. The plasma frequency is Drude's, unscreened. All electrons are taken to have one mean free path λ, which isn't calculated. Correlations that make electrons heavier are left out.", "These are the figures of the magnetic order that is given, and can change much with that order.", "The remaining notes are on the crystal's structure and ground state.", "r²SCAN can give a metal moments that are too large, or that the real one lacks, and can choose the wrong order.", "r²SCAN's large moments on Mn made several metals' volumes over 5% too large in our tests."], "caution": "The crystal's structure or ground state is in some doubt; see the notes after the results.", "structure": {"cell": {"a": 7.441, "b": 4.769, "c": 8.123}, "sites": [["Mn", "4c", 0.1799, 0, 0], ["Mn", "4c", 0.3111, 0, 0.3312], ["Ni", "2a", 0, 0, 0.4895], ["Ni", "4d", 0, 0.2456, 0.2476], ["Ni", "4e", 0.5, 0.2494, 0.0908], ["Si", "2b", 0.5, 0, 0.8503], ["Si", "4c", 0.2418, 0, 0.6565]], "relaxed_in": "r²SCAN", "starting_structure": "a calculated one from the Alexandria database"}, "values": {"plasma_frequency_eV": 1.97, "rms_fermi_velocity_1e5_m_per_s": 1.98, "resistivity_times_mean_free_path_1e-16_ohm_m2": 28.1, "lowest_plasma_frequency_eV": 1.78, "highest_plasma_frequency_eV": 2.15, "resistivity_times_mean_free_path_along_best_axis_1e-16_ohm_m2": 23.5, "resistivity_times_mean_free_path_along_worst_axis_1e-16_ohm_m2": 31.9}, "ground_state": {"method": "r²SCAN", "program": "dft", "energy_above_hull_meV_per_atom": 37, "magnetic_order": "antiferromagnetic"}, "notes_on_the_results": {"notes": ["The plasma frequency is 2.15 eV along b, 1.97 along c and 1.78 along a, with a root mean square of 1.97. On their own k-mesh, these sums have 0.46 states per eV and atom at the Fermi level.", "The resistivity times λ is 23.5 × 10⁻¹⁶ Ω m² along b, 30.5 along a and 31.9 along c, with a harmonic mean of 28.1.", "The remaining notes are on the crystal's structure and ground state.", "In its magnetic order, a distortion strains the crystal by up to 0.6% and shifts atoms by up to 0.03 Å, which is averaged out in the structure that is given."]}, "run_times": {"this_property": ["r²SCAN single point with band energies, 16 runs (24 atoms, 378 k-points, spin-polarised): from 1.7 min (bands at 80 k-points) to 5.8 min (bands at 160 k-points) on 16 vCPUs, summing to 58 min.", "BoltzTraP2, band interpolation and Boltzmann transport, 4 runs (24 atoms, 18 bands): from 6 s (80 irreducible k-points) to 13 s (1,470 irreducible k-points) on 4 vCPUs (AMD EPYC), summing to 32 s.", "Together these used 15 vCPU-hours."]}}